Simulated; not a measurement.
{"formula": "NaCd2InTe4", "space_group": "I-42m", "property": "Bader charges", "method": {"name": "r²SCAN+rVV10, with Bader's analysis of the density", "program": "our DFT code", "known_error": "In our tests on over 100 crystals, our DFT code's and VASP's mean charges of an element differed by 0.01 e in the median, and by about 0.3 e at most, in perchlorates, where our DFT code's match a calculation with all the electrons."}, "notes": ["A Bader charge is not an oxidation state: in a salt it's usually smaller, and in an alloy it also counts how the atoms share the space.", "Our own script averages the atoms' charges, and gives any maximum of the density on a bond between two like atoms of a non-metal or metalloid to those atoms.", "The values leave out spin–orbit coupling.", "The remaining notes are on the crystal's structure and ground state.", "The gap in r²SCAN+rVV10 is typically 20 to 30% too narrow, by our tests.", "With spin–orbit coupling a gap in r²SCAN+rVV10 is usually too narrow, so it needn't be nearer the real one than the gap without."], "values": {"mean_charges_e": {"Na": 0.82, "Cd": 0.62, "In": 0.86, "Te": -0.73}, "mean_basin_volumes_Å3": {"Na": 10.6, "Cd": 25.2, "In": 24.6, "Te": 50.5}}, "structure": {"cell": {"a": 6.732, "c": 12.715}, "sites": [["Na", "2a", 0, 0, 0], ["Cd", "4d", 0, 0.5, 0.25], ["In", "2b", 0, 0, 0.5], ["Te", "8i", 0.238, 0.238, 0.3716]], "relaxed_in": "r²SCAN+rVV10", "starting_structure": "a calculated one, made by putting other elements into a structure from the Materials Project or the Crystallography Open Database and relaxing it with the learned potential PET-OMat"}, "ground_state": {"method": "r²SCAN+rVV10", "program": "our DFT code", "energy_above_hull_meV_per_atom": 27, "magnetic_order": "none"}, "run_times": {"this_property": ["Our DFT code, r²SCAN+rVV10 single point with Bader charges (8 atoms, 147 k-points): 31 s on 4 vCPUs (Intel Xeon)."]}}